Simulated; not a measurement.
{"formula": "Fe7(P6TeO24)(PO4)6", "space_group": "P1", "property": "Bader charges", "method": {"name": "r²SCAN+U (U = 2.5 eV on Fe), with Bader's analysis of the density", "program": "our DFT code", "known_error": "In our tests on over 100 crystals, our DFT code's and VASP's mean charges of an element differed by 0.01 e in the median, and by about 0.3 e at most, in perchlorates, where our DFT code's match a calculation with all the electrons."}, "notes": ["Sites are numbered by element in the order of the structure's list, and are given only where an element's atoms differ by 0.05 e or more.", "A Bader charge is not an oxidation state: in a salt it's usually smaller, and in an alloy it also counts how the atoms share the space.", "Our own script averages the atoms' charges, and gives any maximum of the density on a bond between two like atoms of a non-metal or metalloid to those atoms.", "The values leave out spin–orbit coupling.", "The remaining notes are on the crystal's structure and ground state.", "In our tests on oxides, the gap in r²SCAN with a U missed measured ones by 0.5 eV on average, and was about as often too wide as too narrow.", "r²SCAN+U can choose the wrong magnetic order, or give one to a crystal that really has none."], "caution": "The crystal's structure or ground state is in some doubt; see the notes after the results.", "values": {"mean_charges_e": {"Fe": 2.1, "P": 3.9, "Te": 3.66, "O": -1.36}, "charges_of_unlike_sites_e": {"O1": -1.21, "O2": -1.37, "O3": -1.39, "O4": -1.26, "O5": -1.28, "O6": -1.4, "O7": -1.43, "O8": -1.39, "O9": -1.44, "O10": -1.39, "O11": -1.27, "O12": -1.3, "O13": -1.39, "O14": -1.3, "O15": -1.35, "O16": -1.43, "O17": -1.4, "O18": -1.38, "O19": -1.25, "O20": -1.42, "O21": -1.44, "O22": -1.36, "O23": -1.35, "O24": -1.41, "O25": -1.34, "O26": -1.44, "O27": -1.36, "O28": -1.3, "O29": -1.43, "O30": -1.27, "O31": -1.36, "O32": -1.35, "O33": -1.39, "O34": -1.35, "O35": -1.34, "O36": -1.31, "O37": -1.33, "O38": -1.28, "O39": -1.44, "O40": -1.32, "O41": -1.42, "O42": -1.4, "O43": -1.38, "O44": -1.2, "O45": -1.39, "O46": -1.34, "O47": -1.41, "O48": -1.33}, "mean_basin_volumes_Å3": {"Fe": 7.2, "P": 2.8, "Te": 8.1, "O": 15.7}}, "structure": {"cell": {"a": 8.573, "b": 8.376, "c": 11.848, "alpha": 91.03, "beta": 90.24, "gamma": 89.56}, "sites": [["Fe", "1a", 0, 0, 0], ["Fe", "1a", -0.0078, 0.5044, 0.2605], ["Fe", "1a", 0.4333, 0.4981, 0.5047], ["Fe", "1a", 0.4385, 0.9968, 0.7638], ["Fe", "1a", 0.4908, 1.0098, 0.2638], ["Fe", "1a", 0.9418, 1.006, 0.5025], ["Fe", "1a", 0.9363, 0.5023, 0.7712], ["P", "1a", 0.0721, 0.6345, 0.5352], ["P", "1a", 0.0751, 0.1494, 0.7374], ["P", "1a", 0.2171, 0.2141, 0.3918], ["P", "1a", 0.22, 0.7188, 0.8834], ["P", "1a", 0.3494, 0.6458, 0.2332], ["P", "1a", 0.3501, 0.1452, 0.0297], ["P", "1a", 0.5749, 0.8609, 0.5145], ["P", "1a", 0.5861, 0.3614, 0.7329], ["P", "1a", 0.7107, 0.2915, 0.3754], ["P", "1a", 0.7225, 0.7827, 0.8769], ["P", "1a", 0.8519, 0.3585, 0.0208], ["P", "1a", 0.847, 0.8627, 0.2297], ["Te", "1a", 0.4977, 0.5013, 0.9967], ["O", "1a", 0.0303, 0.0368, 0.8338], ["O", "1a", 0.0247, 0.6004, 0.4133], ["O", "1a", 0.0814, 0.3227, 0.7783], ["O", "1a", 0.038, 0.8082, 0.5697], ["O", "1a", 0.0966, 0.3148, 0.3288], ["O", "1a", 0.1462, 0.0686, 0.4452], ["O", "1a", 0.1559, 0.8205, 0.9799], ["O", "1a", 0.0976, 0.6524, 0.8022], ["O", "1a", 0.1774, 0.1303, 0.0508], ["O", "1a", 0.193, 0.5817, 0.1975], ["O", "1a", 0.2378, 0.088, 0.7054], ["O", "1a", 0.2505, 0.6236, 0.549], ["O", "1a", 0.2993, 0.5655, 0.9387], ["O", "1a", 0.3292, 0.1664, 0.2953], ["O", "1a", 0.2935, 0.3149, 0.4859], ["O", "1a", 0.3418, 0.8023, 0.815], ["O", "1a", 0.3865, 0.3277, 0.0592], ["O", "1a", 0.3481, 0.8231, 0.2598], ["O", "1a", 0.406, 0.55, 0.3349], ["O", "1a", 0.3969, 0.1076, 0.9096], ["O", "1a", 0.502, 0.4858, 0.6642], ["O", "1a", 0.4749, 0.8879, 0.6179], ["O", "1a", 0.4555, 0.0439, 0.1057], ["O", "1a", 0.4716, 0.6181, 0.135], ["O", "1a", 0.5101, 0.9718, 0.4228], ["O", "1a", 0.542, 0.387, 0.8612], ["O", "1a", 0.54, 0.1929, 0.7009], ["O", "1a", 0.5683, 0.6839, 0.4763], ["O", "1a", 0.5951, 0.6911, 0.9471], ["O", "1a", 0.6361, 0.1959, 0.2773], ["O", "1a", 0.5979, 0.3458, 0.4671], ["O", "1a", 0.6427, 0.923, 0.8213], ["O", "1a", 0.6818, 0.411, 0.0625], ["O", "1a", 0.6688, 0.8763, 0.2276], ["O", "1a", 0.7456, 0.8982, 0.5391], ["O", "1a", 0.7654, 0.3631, 0.7282], ["O", "1a", 0.7816, 0.676, 0.7789], ["O", "1a", 0.7822, 0.4347, 0.3173], ["O", "1a", 0.8436, 0.8361, 0.9611], ["O", "1a", 0.8324, 0.1893, 0.4341], ["O", "1a", 0.8497, 0.1862, -0.0204], ["O", "1a", 0.889, 0.6926, 0.1978], ["O", "1a", 0.8992, 0.478, 0.9313], ["O", "1a", 0.9072, 0.9049, 0.3494], ["O", "1a", 0.9552, 0.3798, 0.1233], ["O", "1a", 0.98, 0.5214, 0.6096], ["O", "1a", 0.9609, 0.1268, 0.641], ["O", "1a", 0.9314, 0.984, 0.1576]], "relaxed_in": "r²SCAN+U (U = 2.5 eV on Fe)", "starting_structure": "a calculated one from the Materials Project"}, "ground_state": {"method": "r²SCAN+U", "program": "our DFT code", "energy_above_hull_meV_per_atom": 141, "magnetic_order": "ferrimagnetic"}, "notes_on_the_results": {"notes": ["The remaining notes are on the crystal's structure and ground state.", "The crystal's relaxation moved far from the starting structure.", "The ground state's band edges weren't searched for again with spin–orbit coupling, so its gap with that may be too wide."]}, "run_times": {"this_property": ["Our DFT code, r²SCAN+U single point with Bader charges (68 atoms, 60 k-points, spin-polarised): 18 min on 16 vCPUs (Intel Xeon)."]}}